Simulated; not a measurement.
{"formula": "GaAlSb2", "space_group": "P-4m2", "property": "point defect", "of": {"defect": "O on Sb's site"}, "method": {"name": "r²SCAN+rVV10 supercell at one k-point, searched from several starting structures in PBEsol, corrected for its size, and set against HSE06's band edges, with the energies of the states that are stable or nearly so from a larger supercell of 96 atoms", "program": "VASP 6.6.1, with our DFT code for the band edges and the permittivity, and pydefect 0.10.1 for the correction", "known_error": "Twenty donors' levels were 0.15 eV from measured ones on average, but the seven deeper than 0.1 eV were 0.4 off and the worst 1.4; formation energies were 0.5 eV off for Schottky and Frenkel pairs, nearly all in halides, and a like calculation of neutral oxygen vacancies was 0.8 eV off; those tests had no larger supercell."}, "notes": ["Charges from +1 to −3 were calculated, in a supercell of 48 atoms whose images lie 11.5 Å apart. There, at one mean-value k-point, away from Γ, VASP relaxed 20 defect structures with PBEsol, and then, with r²SCAN+rVV10, the best at each charge that the defect held. A relaxation stops, often at its first step in the second functional, once it is predicted to gain under 4 meV more in the first or 8 meV in the second, and that gain is counted. One that runs out of steps may have up to 50 meV left. The size correction (after Kumagai and Oba) uses a static permittivity of 13.6.", "O₂ is taken as no richer than at 1000 K and 1 bar, and all else is at 0 K.", "Only the nearest neighbours are listed, so longer bonds may be left out.", "The remaining notes are on the crystal's structure and ground state.", "Without spin–orbit coupling, a narrow gap in r²SCAN+rVV10 of a compound of Sb, Te, Hg or Tl can be too wide as well as too narrow.", "With spin–orbit coupling a gap in r²SCAN+rVV10 is usually too narrow, so it needn't be nearer the real one than the gap without."], "caution": "Some of these results are doubtful; see the notes after them.", "structure": {"cell": {"a": 4.338, "c": 6.129}, "sites": [["Ga", "1a", 0, 0, 0], ["Al", "1c", 0.5, 0.5, 0.5], ["Sb", "2g", 0, 0.5, 0.2487]], "relaxed_in": "r²SCAN+rVV10", "starting_structure": "an ordered model of a disordered alloy, made by putting other elements into a structure from the Materials Project or the Crystallography Open Database and relaxing it with the learned potential PET-OMat"}, "values": {"host_band_gap_eV": 1.1, "stable_charges": [1, -1], "further_charges_may_be_stable": true, "transition_levels": [{"charges": "+1/-1", "above_valence_band_eV": 0.51, "below_conduction_band_eV": 0.59}], "formation_energy_with_fermi_level_at_valence_band_top_eV": {"+1": 2.79, "0": 3.44, "-1": 3.8}, "formation_energy_with_fermi_level_in_mid_gap_eV": 3.25, "growth_for_these_energies": {"favours_the_defect": "most", "chemical_potentials_from_elements_at_0_K_eV": {"O": -5.57, "Sb": -0.41}, "in_equilibrium_with": ["elemental Ga", "solid GaSb from the Materials Project", "solid Al₂O₃ from the Materials Project"]}, "capture_of_a_carrier": {"charge_before": 0, "captures": "hole", "zero_phonon_line_eV": 0.65, "relaxation_energy_eV": 0.38, "mean_phonon_energy_meV": 14, "huang_rhys_factor": 26.4, "classical_barrier_to_nonradiative_capture_eV": 0.05, "emission_peak_if_radiative_eV": null, "emission_width_at_300_K_eV": null}}, "ground_state": {"method": "r²SCAN+rVV10", "program": "our DFT code", "energy_above_hull_meV_per_atom": 4, "magnetic_order": "none"}, "notes_on_the_results": {"notes": ["Aligned by the mean electrostatic potential, HSE06's valence-band top lies 0.17 eV below r²SCAN+rVV10's, and its conduction-band bottom 0.20 eV above r²SCAN+rVV10's, whose gap is 0.73 eV with the supercell's settings. These values leave out spin–orbit coupling, which narrows the ground state's gap by 0.21 eV. Unless it is said below, a deep level stays put while those edges move, so its depth changes by that edge's shift.", "With r²SCAN+rVV10, VASP also relaxed the states that are stable or nearly so in a larger supercell, of 96 atoms whose images lie 15.0 Å apart, and corrected them likewise. That changed their energies by +0.10 eV at +1, +0.10 eV at 0, +0.02 eV at −1 and −0.22 eV at −2. The results include those changes, while the structures, the relaxation that follows a capture and any other state's energy are the first cell's. Counting from the valence-band top, the first cell alone gave (+1/−1) at 0.54 eV. Not all of that is settled.", "The level (+1/−1) takes more than one electron at once (negative U), and there the charge 0 lies 0.15 eV higher.", "At a charge of +1, it has 2 Al at 1.74 Å, where Sb had 2 Ga at 2.65 Å and 2 Al at 2.66 Å, and lies 1.0 Å off the site. At a charge of −1, it has 2 Al at 1.74 Å, where Sb had 2 Ga at 2.65 Å and 2 Al at 2.66 Å, and lies 1.2 Å off the site, and 2 Ga atoms have moved 0.6 to 0.7 Å towards the defect's site. At a charge of −2, with one unpaired electron and 56% of the atoms' spin on two Ga and one Sb, it has 2 Al at 1.73 Å, where Sb had 2 Ga at 2.65 Å and 2 Al at 2.66 Å, and lies 1.3 Å off the site, and 2 Ga atoms have moved 0.7 Å towards the defect's site.", "At a charge of −3 it or the atoms near it can rearrange, but the best such structure that was found misses being stable by 0.71 eV where it comes nearest: it has 2 Al at 1.73 Å, where Sb had 2 Ga at 2.65 Å and 2 Al at 2.66 Å, and lies 1.4 Å off the site, and 2 Ga atoms have moved 0.8 Å towards the defect's site.", "These energies put the crystal 4 meV per atom above its competing phases of other formulas, which is within the functional's error, so it is taken as level with them, which narrows the chemical potentials' range or fixes them.", "At a charge of 0 the defect can capture a hole from the valence-band top, which frees 0.65 eV. The atoms then move, by 5.9 amu^½ Å in mass-weighted distance, and give 0.38 eV to phonons, so the emission peaks at 0.27 eV. By the forces that set off that motion, the phonons' mean energy is 14 meV, and so the Huang–Rhys factor is 26. That makes the band 0.17 eV wide at half its height in the cold, and 0.33 eV at 300 K. The two states' parabolas cross 0.05 eV up, which is the classical barrier to capture without light. Any error in HSE06's gap passes into these energies. This capture is at the level (+1/0), 0.65 eV above the valence-band top and 0.45 eV below the conduction-band bottom. That isn't among the levels above, since the state at a charge of 0 misses being stable by 0.15 eV where it comes nearest. In that state, with one unpaired electron and 55% of the atoms' spin on two Ga, it has 2 Al at 1.74 Å, where Sb had 2 Ga at 2.65 Å and 2 Al at 2.66 Å, and lies 1.0 Å off the site. Stiff modes rule the phonons' mean energy, so the Huang–Rhys factor is a lower bound. By these energies so much of what the capture frees goes to phonons that it would hardly give light, so its peak and width are only for information. In our tests in GaN, this method's emission peaks were 0.15 to 0.9 eV too low.", "At a charge of −2 the last electron lies on the host, is repelled by the defect, and is bound by less than the conduction-band bottom moves from r²SCAN to HSE06, so that charge isn't counted. Whether a charge more negative than −1 is stable isn't known, since that turns on an energy that this method can't give.", "These numbers aren't settled, and are only for information. With the Fermi level at the valence-band top, the formation energy came out at 4.83 eV at a charge of −2 and 6.64 eV at −3. Counted from the valence-band top, the runs put the level (−1/−2) at 1.03 eV.", "Another form of this crystal is 1 meV per atom lower, so this one may be unstable to a distortion that this supercell can't hold."]}, "run_times": {"this_property": ["Our DFT code, r²SCAN single point, 2 runs (4 atoms): 5 s (72 k-points) and 13 s (360 k-points) on 4 vCPUs.", "Our DFT code, r²SCAN single point with band energies, 5 runs (4 atoms, 245 k-points): from 7 s (bands at 7 k-points) to 17 s (bands at 100 k-points) on 4 vCPUs, summing to 53 s.", "Our DFT code, HSE06 single point with band energies (4 atoms, 108 k-points, bands at 2 k-points): 31 s on 16 vCPUs (Intel Xeon).", "Our DFT code, r²SCAN DFPT Γ-point phonons, permittivity and Born charges with their ground state (4 atoms, 245 k-points, 1,568-point k-mesh for the density and further k-points of its own for the field's response): 66 s on 16 vCPUs (Intel Xeon).", "pydefect, finite-size charge corrections, 26 runs: 2 to 3 s each on 4 vCPUs (AMD EPYC), summing to 60 s.", "Its runs, timed or not, include those on the perfect crystal, and any on an element, but not those behind its hull of competing phases."]}}